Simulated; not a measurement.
{"formula": "BaBiBS4", "space_group": "C2/m", "property": "point defect", "of": {"defect": "La on Ba's site"}, "method": {"name": "HSE06 supercell at one k-point, with the atoms held where r²SCAN left them after a search in PBEsol, and corrected for its size", "program": "VASP 6.6.1, with our DFT code for the band gap and the permittivities, and pydefect 0.10.1 for the correction", "known_error": "Twenty donors' levels were 0.13 eV from measured ones on average, but the eight deeper than 0.1 eV were 0.3 off and the worst 1.2."}, "notes": ["Charges from +2 to −1 were calculated, in a supercell of 56 atoms whose images lie 9.9 Å apart. There, at one mean-value k-point, away from Γ, VASP relaxed 13 defect structures with PBEsol, and then, with r²SCAN, the best at each charge that the defect held. A relaxation stops, often at its first step in the second functional, once it is predicted to gain under 4 meV more in the first or 8 meV in the second, and that gain is counted. One that runs out of steps may have up to 50 meV left. The size correction (after Kumagai and Oba) uses a static permittivity taken as 8 to over 200 by axis. In our DFT code's perturbation theory with r²SCAN a polar vibration is too near zero in frequency to fix the permittivity, and that vibration is taken as real and very soft.", "Where La has a partly filled d or f shell, its levels are less sure, since its structures and spins come from semilocal functionals, and a hybrid too can misplace such a shell.", "Only the nearest neighbours are listed, so longer bonds may be left out.", "The remaining notes are on the crystal's structure and ground state.", "Without spin–orbit coupling, the gap in r²SCAN of a compound of Pb, Bi or Po can be far wider than the real one, as it is in PbTe and Bi₂Te₃.", "With spin–orbit coupling a gap in r²SCAN is usually too narrow, so it needn't be nearer the real one than the gap without."], "caution": "Some of these results are doubtful; see the notes after them.", "values": {"host_band_gap_eV": 2.79, "stable_charges": null, "transition_levels": [{"charges": "+2/+1", "above_valence_band_eV": 0.55, "below_conduction_band_eV": 2.23}, {"charges": "+1/0", "above_valence_band_eV": null, "below_conduction_band_eV": null}, {"charges": "0/-1", "above_valence_band_eV": null, "below_conduction_band_eV": null}]}, "structure": {"cell": {"a": 15.173, "b": 6.269, "c": 7.676, "beta": 101.29}, "sites": [["Ba", "4i", 0.1805, 0, 0.1905], ["Bi", "4i", 0.4515, 0, 0.2419], ["B", "4i", 0.1041, 0, 0.656], ["S", "4i", 0.0348, 0, 0.82], ["S", "4i", 0.3397, 0, 0.9546], ["S", "8j", 0.1395, 0.2477, 0.5708]], "relaxed_in": "r²SCAN", "starting_structure": "a measured one from the Crystallography Open Database"}, "ground_state": {"method": "r²SCAN", "program": "our DFT code", "energy_above_hull_meV_per_atom": 0, "magnetic_order": "none"}, "notes_on_the_results": {"notes": ["VASP then ran HSE06 on five of the defect's structures and on the perfect cell, with the atoms held. Those are the states that were stable in r²SCAN or might become so, with any other spin that lay lowest in PBEsol but that neither of the two could hold, and the hybrid hasn't tested any other charge. The valence-band top is the perfect cell's highest level, moved by r²SCAN's step from its k-point to the true top, and the gap of 2.8 eV is HSE06's by our DFT code. These values leave out spin–orbit coupling, which narrows the ground state's gap by 0.31 eV.", "The study in r²SCAN has these doubts. An electron traps itself beside it by 0.60 eV, and in the perfect crystal by 0.56 eV, so the defect hardly binds it, and the energy and levels at a charge of 0 aren't counted. The hybrid ran only on its structures, so a level beside a charge of 0 isn't settled here either.", "As the Fermi level rises through the gap, the defect's charge seems to go from +2 to +1, then 0, then −1. (+2/+1) lies 0.55 eV above the valence-band top and 2.23 eV below the conduction-band bottom. (+1/0) isn't settled: at a charge of 0, the study in r²SCAN, with self-interaction taken out, traps its electron, and the hybrid binds it less than that study does, and by under 0.6 eV if at all, on a structure from that study. Whatever that state's energy, the charges +1 and −1 cross 2.58 eV above the valence-band top and 0.21 eV below the conduction-band bottom, so the donor level is at least that deep. (0/−1) isn't settled: at a charge of 0, the study in r²SCAN, with self-interaction taken out, traps its electron, and the hybrid binds it less than that study does, and by under 0.6 eV if at all, on a structure from that study. The charge of −1 may not be stable at all, since the state at a charge of 0 may lie lower.", "Counting from the valence-band top, the study from r²SCAN's energies, in the same gap, has (+2/+1) at 0.71 eV; (+1/0) at 2.18 eV. That study's energy at a charge of 0 isn't plain r²SCAN's, whose self-interaction tends to spread a carrier. The trapped electron's energy is taken from its orbital, as calculated in the same structure without that carrier. Not all of that study's levels are settled.", "At a charge of +1, it has 8 S at 2.94 to 3.31 Å, where Ba had 9 S at 3.24 to 3.47 Å (of which 1 S is now 3.69 Å away). At a charge of +2, with one unpaired electron and 70% of the atoms' spin on three S, it has 9 S at 2.93 to 3.60 Å, where Ba had 9 S at 3.24 to 3.47 Å. At a charge of −1, it has 9 S at 2.93 to 3.42 Å and 1 B at 3.48 Å, where Ba had 9 S at 3.24 to 3.47 Å.", "With self-interaction taken out, the study in r²SCAN traps an electron 0.60 eV from the conduction-band bottom, at a charge of 0. Methods can differ by half an eV or more on such a carrier, even on one structure.", "These further numbers aren't settled. A state at a charge of 0 isn't counted, since a carrier is bound less than in r²SCAN with its self-interaction taken out. If it is counted, then by HSE06's own states, at +2, +1, 0 and −1, (+1/0) lies 0.27 eV below the conduction-band bottom, and (0/−1) lies 0.14 eV below the conduction-band bottom.", "No starting structure put a second electron into the first one's distortion, so a state with two may lie lower than any here, which would deepen its level or add one.", "In the study in r²SCAN, the last hole at a charge of +2 is bound hardly more deeply, if at all, than one that traps itself in the perfect crystal, which gains 0.67 eV with its self-interaction avoided. So it may belong or pass to the host, and that charge may not be stable. In such a compound of Bi, HSE06's gap may be too wide as well as too narrow, and the levels' depths err with it."]}, "run_times": {"this_property": ["Our DFT code, r²SCAN single point (14 atoms, 30 k-points): 9 s on 4 vCPUs (AMD EPYC).", "Our DFT code, HSE06 single point with band energies (14 atoms, 30 k-points, bands at 5 k-points): 3.0 min on 16 vCPUs (AMD EPYC).", "Our DFT code, r²SCAN single point with band energies (14 atoms, 64 k-points, bands at 4 k-points): 15 s on 4 vCPUs (AMD EPYC).", "Our DFT code, r²SCAN DFPT Γ-point phonons, permittivity and Born charges with their ground state (14 atoms, 48 k-points, further k-points of its own for the field's response): 59 s on 16 vCPUs (AMD EPYC).", "Our DFT code, r²SCAN DFPT Γ-point phonons with their ground state (14 atoms, 192 k-points): 82 s on 16 vCPUs (AMD EPYC).", "pydefect, finite-size charge corrections, 24 runs: 2 to 6 s each on 4 vCPUs (AMD EPYC), summing to 99 s.", "Its runs, timed or not, include those on the perfect crystal, and the semilocal search for the defect's structures."]}}